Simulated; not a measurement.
{"title": "Pd dissolved in Nb₄N₃", "series": ["Guests in Nb₄N₃, between the sites", "Guests in Nb₄N₃, on the N site", "Guests in Nb₄N₃, on the Nb site", "Pd in conducting nitrides, between the sites", "Pd in conducting nitrides, on a metal's site", "Pd in conducting nitrides, on a non-metal's site"], "method": "Plane-wave PAW DFT in our DFT code, in a neutral periodic cell of the ideal crystal, of fixed size, at 0 K, with no zero-point energy or spin–orbit coupling. The learned potential PET-OMat-S 1.0 proposed starting structures, and gives none of the values. r²SCAN relaxed them with quicker settings: a 2×2×2 k-mesh, a smearing of 0.2 eV, coarser grids, larger cores for a host's late metals, and plane waves that fade out around 390 eV. r²SCAN's energies are single points at those structures, on a 6×6×6 mesh (interpolated from a coarser one) with that cutoff at 510 eV and a search for lower electronic and magnetic states, and are extrapolated from a smearing of 0.1 eV to none. PBEsol, RPBE and optB86b-vdW gave single points on the coarse mesh, with spin only where r²SCAN has moments and with those structures stretched to each one's own lattice, and take r²SCAN's correction for the mesh.", "definitions": "A solution energy is that of putting one guest atom in the crystal, and is positive where that costs energy. The guest comes from face-centred cubic Pd. A removed host atom goes to a reservoir at either of two limits. Each is where the host meets that pure element (body-centred cubic Nb; N₂ gas) or, if that comes first, where the other element's vacancies cost nothing. Each method has its own limits, which are named as in r²SCAN. These are outer bounds, which ignore antisites, the host's other compounds and any that the guest would form. A relaxation volume is by how much the defect would swell the crystal at a fixed shape (which the bulk modulus also assumes), from the cell's pressure. The strain energy is roughly what that swelling would take off the solution energy, and hasn't been taken off. A route's highest saddle includes the making of any vacancy, and so is its activation energy in equilibrium, along its easiest direction. Routes and sites that aren't listed aren't compared, and may be lower.", "known_errors": "These solution energies haven't been checked against measurements. Interstitials' barriers in compounds haven't been checked against measurements. In compounds, activation energies were on average 51% off the measured ones, and 9 of 10 were too high. That misses our mark for the values. In tests, a final mesh 1.6 times as dense moved 9 solution energies by 0.03 eV on average (0.9% of their size, and 0.06 eV at most). Cells of twice the size moved 15 solution energies by 0.05 eV on average (1.4% of their size, and 0.19 eV at most). VASP in our DFT code's place moved 9 solution energies by 0.01 eV on average (0.3% of their size, and 0.03 eV at most).", "host": {"name": "Nb₄N₃", "structure": "Nb₄N₃ type, which is rock salt with ordered vacancies on a quarter of the nitrogen sites", "space_group": "I4/mmm (139)", "r²SCAN lattice constants, Å": [4.396, 4.396, 8.615], "r²SCAN bulk modulus, GPa": 299, "supercell": "112 sites, at least 12.31 Å from their images", "formation energy, eV per atom": {"r²SCAN": -1.13, "PBEsol": -1.17, "RPBE": -0.84, "optB86b-vdW": -1.16}, "r²SCAN mean Bader charges, e": {"Nb": 1.36, "N": -1.82}, "r²SCAN chemical potentials, in eV from the pure elements'": {"Nb-rich (where N vacancies cost nothing)": {"Nb": -0.1, "N": -2.51}, "N-rich (where Nb vacancies cost nothing)": {"Nb": -1.73, "N": -0.34}}}, "sites": {"on the Nb site": {"solution energy, eV": {"against pure Nb": {"r²SCAN": 2.47, "PBEsol": 2.85, "RPBE": 2.38, "optB86b-vdW": 2.66}, "Nb-rich (where N vacancies cost nothing)": {"r²SCAN": 2.37, "PBEsol": 2.84, "RPBE": 2.3, "optB86b-vdW": 2.64}, "N-rich (where Nb vacancies cost nothing)": {"r²SCAN": 0.74, "PBEsol": 0.8, "RPBE": 0.93, "optB86b-vdW": 0.63}}, "agreement": "r²SCAN, PBEsol, RPBE and optB86b-vdW put its value against pure Nb from 2.38 to 2.85 eV, a spread of 19% of r²SCAN's value.", "in r²SCAN": {"guest's nearest atoms' distances, Å": {"N": [2.45, 2.45, 2.45, 2.45, 3.12], "Nb": [2.64, 2.64, 2.64, 2.64]}, "guest's Bader charge, e": -0.38, "guest's Bader volume, Å³": 16.2, "guest's moment, μB": 0.0, "relaxation volume, Å³": 2.5, "those distances in the perfect crystal, Å": {"N": [2.2, 2.2, 2.2, 2.2, 2.23]}, "guest's distance from the site, Å": 0.82, "largest move of a host atom, Å": 0.13, "strain energy of the fixed cell, eV": 0.0, "atoms around the guest (x y z from it, Å)": "N 2.27 0.00 0.93; N 0.00 2.27 0.93; N -2.27 0.00 0.93; N 0.00 -2.27 0.93; Nb 0.00 2.33 -1.25; Nb 2.33 0.00 -1.25; Nb -2.33 0.00 -1.25; Nb 0.00 -2.33 -1.25; N 0.00 0.00 3.12; Nb 2.16 -2.16 0.97; Nb 2.16 2.16 0.97; Nb -2.16 2.16 0.97; Nb -2.16 -2.16 0.97; Nb 0.00 0.00 -3.32; N 2.20 2.20 -1.26; N 2.20 -2.20 -1.26; N -2.20 2.20 -1.26; N -2.20 -2.20 -1.26", "each Wyckoff site's energy over the lowest, with the quicker settings, eV": [["4c", 0.55], ["4e", 0.0]]}}, "on the N site": {"solution energy, eV": {"against pure N": {"r²SCAN": 6.84, "PBEsol": 6.94, "RPBE": 6.01, "optB86b-vdW": 6.77}, "Nb-rich (where N vacancies cost nothing)": {"r²SCAN": 4.32, "PBEsol": 4.22, "RPBE": 4.16, "optB86b-vdW": 4.09}, "N-rich (where Nb vacancies cost nothing)": {"r²SCAN": 6.49, "PBEsol": 6.94, "RPBE": 5.99, "optB86b-vdW": 6.77}}, "agreement": "r²SCAN, PBEsol, RPBE and optB86b-vdW put its value against pure N from 6.01 to 6.94 eV, a spread of 14% of r²SCAN's value.", "in r²SCAN": {"guest's nearest atoms' distances, Å": {"Nb": [2.43, 2.43, 2.44, 2.44, 2.48, 2.48], "N": [3.09, 3.09, 3.09, 3.09, 3.09, 3.09, 3.09, 3.09]}, "guest's Bader charge, e": -1.31, "guest's Bader volume, Å³": 17.3, "guest's moment, μB": 0.0, "relaxation volume, Å³": 14.9, "those distances in the perfect crystal, Å": {"Nb": [2.2, 2.2, 2.2, 2.2, 2.23, 2.23]}, "guest's distance from the site, Å": 0.0, "largest move of a host atom, Å": 0.25, "strain energy of the fixed cell, eV": 0.16, "atoms around the guest (x y z from it, Å)": "Nb -2.43 0.00 0.00; Nb 0.00 2.43 0.00; Nb 0.00 -2.44 0.00; Nb 2.44 0.00 0.00; Nb 0.00 0.00 2.48; Nb 0.00 0.00 -2.48; N -2.20 0.00 2.17; N 0.00 2.20 2.17; N 0.00 -2.20 2.18; N 2.20 0.00 2.17; N -2.20 0.00 -2.18; N 0.00 2.20 -2.18; N 0.00 -2.20 -2.18; N 2.20 0.00 -2.18", "each Wyckoff site's energy over the lowest, with the quicker settings, eV": [["2a", 0.0], ["4d", 0.21]]}}, "added, as an interstitial": {"solution energy, eV": {"r²SCAN": 4.05, "PBEsol": 3.9, "RPBE": 3.92, "optB86b-vdW": 3.8}, "agreement": "r²SCAN, PBEsol, RPBE and optB86b-vdW put it from 3.80 to 4.05 eV, a spread of 6% of r²SCAN's value.", "in r²SCAN": {"form": "The guest lies off the sites, 2.08 Å from the nearest.", "guest's nearest atoms' distances, Å": {"Nb": [2.4, 2.4, 2.47, 2.47, 2.47, 2.47], "N": [3.08, 3.08, 3.08, 3.08, 3.08, 3.08, 3.08, 3.08]}, "guest's Bader charge, e": -1.12, "guest's Bader volume, Å³": 16.5, "guest's moment, μB": 0.0, "relaxation volume, Å³": 15.5, "atoms around the guest (x y z from it, Å)": "Nb 0.00 0.01 2.40; Nb 0.00 0.00 -2.40; Nb 0.00 -2.47 0.00; Nb 0.00 2.47 0.00; Nb 2.47 0.00 0.00; Nb -2.47 0.00 0.00; N 2.21 0.00 2.15; N 2.21 0.00 -2.15; N 0.00 -2.21 -2.15; N 0.00 2.21 -2.15; N -2.21 0.00 2.15; N 0.00 2.21 2.15; N 0.00 -2.21 2.15; N -2.21 0.00 -2.15; N 2.20 2.20 0.00; N -2.20 2.20 0.00; N 2.20 -2.20 0.00; N -2.20 -2.20 0.00", "strain energy of the fixed cell, eV": 0.17}}}, "compared": {"Nb-rich (where N vacancies cost nothing)": {"lowest of these sites": {"r²SCAN": "Nb site", "PBEsol": "Nb site", "RPBE": "Nb site", "optB86b-vdW": "Nb site"}, "each route's highest saddle over the guest on its lowest site, eV": {"as an interstitial": {"r²SCAN": 4.84, "PBEsol": 4.41, "RPBE": 4.61, "optB86b-vdW": 4.45}, "by Nb vacancies": {"r²SCAN": 4.88, "PBEsol": 5.28, "RPBE": 4.33, "optB86b-vdW": 5.11}}, "lowest of these routes": {"r²SCAN": "as an interstitial", "PBEsol": "as an interstitial", "RPBE": "by Nb vacancies", "optB86b-vdW": "as an interstitial"}}, "N-rich (where Nb vacancies cost nothing)": {"lowest of these sites": {"r²SCAN": "Nb site", "PBEsol": "Nb site", "RPBE": "Nb site", "optB86b-vdW": "Nb site"}, "each route's highest saddle over the guest on its lowest site, or in a pair with a vacancy where that lies lower, eV": {"as an interstitial": {"r²SCAN": 6.97, "PBEsol": 6.61, "RPBE": 6.38, "optB86b-vdW": 6.78}, "by Nb vacancies": {"r²SCAN": 3.75, "PBEsol": 3.42, "RPBE": 3.35, "optB86b-vdW": 3.43}}, "such a pair's depth under the lowest site, with its vacancy paid for and with no clusters, eV": {"on Nb sites": {"r²SCAN": 0.5, "PBEsol": 0.17, "RPBE": 0.4, "optB86b-vdW": 0.32}}, "lowest of these routes": {"r²SCAN": "by Nb vacancies", "PBEsol": "by Nb vacancies", "RPBE": "by Nb vacancies", "optB86b-vdW": "by Nb vacancies"}}}, "run_times": ["r²SCAN relaxation of the perfect supercell, in our DFT code (112 atoms): 61 s on 16 vCPUs (AMD EPYC).", "r²SCAN single points at the full cutoff, on the fine mesh with a search for lower electronic states, and on the coarse mesh, in our DFT code (112 atoms): 877 s on 16 vCPUs (AMD EPYC).", "single points in PBEsol, RPBE, optB86b-vdW, in our DFT code (112 atoms): 143 s on 8 vCPUs (AMD EPYC).", "relaxations of a reference crystal or molecule in each functional, in our DFT code, 8 runs (1 to 7 atoms): 7 to 106 s each on 8 vCPUs (AMD EPYC, Intel Xeon).", "a search for single sites' forms with the learned potential PET-OMat-S 1.0, which only proposes structures, 2 runs (112 atoms): 119 to 129 s each on 4 vCPUs (AMD EPYC).", "r²SCAN relaxations of one site, in our DFT code, 2 runs (112 atoms): 251 to 306 s each on 8 vCPUs (AMD EPYC 9755).", "r²SCAN single points at the full cutoff, on the fine mesh with a search for lower electronic states, and on the coarse mesh, in our DFT code, 6 runs (112 to 113 atoms): 40 to 50 s each on one H100.", "single points in PBEsol, RPBE, optB86b-vdW, in our DFT code, 3 runs (112 to 113 atoms): 11 to 23 s each on one H100.", "a search for forms and paths with the learned potential PET-OMat-S 1.0, which only proposes structures, 2 runs (113 atoms): 1,413 to 2,280 s each on 8 vCPUs (AMD EPYC, Intel Xeon).", "a stretch of the search for the lowest path, which is many r²SCAN relaxations and elastic bands, in our DFT code, 3 runs (113 atoms): 399 to 593 s each on one H100.", "a search for forms and paths with the learned potential PET-MAD-S 1.6, which only proposes structures (113 atoms): 3,561 s on 8 vCPUs (Intel Xeon)."]}